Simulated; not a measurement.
{"formula": "Ba2SrCa3Te6", "space_group": "C2/m", "property": "spin–orbit splittings at the band edges", "method": {"name": "r²SCAN with spin–orbit coupling", "program": "dft", "known_error": "In our tests on 11 semiconductors with no atom heavier than tellurium, r²SCAN's split-off energies were typically 5% under the measured ones (in Carrier and Wei, arXiv:cond-mat/0403409), while its gaps are usually too narrow, and its spin splittings have had only one test against measurement (Sakano et al., arXiv:1205.3005)."}, "notes": ["The bands, and so the gap, were made self-consistent with spin–orbit coupling, with no atom moved.", "The crystal has an inversion, which with time reversal keeps every level twofold, so no band's spins are split.", "Coordinates of k are in the reciprocal axes of the conventional cell.", "The remaining notes are on the crystal's structure and ground state.", "The gap in r²SCAN+rVV10 is typically 20 to 30% too narrow, by our tests.", "With spin–orbit coupling a gap in r²SCAN+rVV10 is usually too narrow, so it needn't be nearer the real one than the gap without."], "values": {"r²SCAN_gap_without_the_coupling_eV": 1.87, "r²SCAN_gap_with_the_coupling_eV": 1.61, "valence_top_at": "Γ", "conduction_bottom_at": "zone-boundary point k = (1, 0, 0)", "valence_spin_splitting_meV": 0, "valence_spin_splitting_coefficient_α_eV_Å": 0, "conduction_spin_splitting_meV": 0, "conduction_spin_splitting_coefficient_α_eV_Å": 0}, "structure": {"cell": {"a": 20.435, "b": 4.68, "c": 9.386, "beta": 103.44}, "sites": [["Ba", "4i", 0.3341, 0, 0.6683], ["Sr", "2a", 0, 0, 0], ["Ca", "2c", 0, 0, 0.5], ["Ca", "4i", 0.3332, 0, 0.1655], ["Te", "4i", 0.1607, 0, 0.5979], ["Te", "4i", 0.1691, 0, 0.0669], ["Te", "4i", 0.4941, 0, 0.2545]], "relaxed_in": "r²SCAN+rVV10", "starting_structure": "a calculated one from the Alexandria database"}, "ground_state": {"method": "r²SCAN+rVV10", "program": "dft", "energy_above_hull_meV_per_atom": 24, "magnetic_order": "none"}, "notes_on_the_results": {"notes": ["Without the coupling, the valence edge at Γ has three levels within 57 meV. With it, the second pair of levels there lies 40 meV lower than the first, and the third 612 meV lower. The closest fit to one threefold level has a split-off energy of 591 meV. That doesn't count as a value, since without the coupling another level lies 518 meV lower, and the coupling here may be strong enough to mingle the two.", "Without the coupling, the conduction edge isn't a threefold level that lies clear of the other bands, so it gets no split-off energy."]}, "run_times": {"this_property": ["r²SCAN single point, 2 runs (12 atoms): 15 s (24 k-points) and 35 s (96 k-points) on 4 vCPUs (AMD EPYC).", "r²SCAN single point with band energies, 2 runs (12 atoms, 24 k-points): 14 s (bands at 54 k-points) and 16 s (bands at 74 k-points) on 16 vCPUs (AMD EPYC).", "r²SCAN single point with band energies (12 atoms, 24 k-points, bands at 11 k-points): 16 s on 4 vCPUs (AMD EPYC).", "r²SCAN+SOC single point with band energies (12 atoms, 24 k-points, with a search for the band edges over many further k-points): 27 s on 16 vCPUs (AMD EPYC).", "Together these used 20 vCPU-minutes."]}}